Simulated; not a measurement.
{"formula": "Ni3Pt4", "space_group": "R3", "property": "magnetocrystalline anisotropy and orbital moments", "method": {"name": "r²SCAN with spin–orbit coupling, in the projected form, by second variation, summed by tetrahedra, without the spins' canting", "program": "dft", "known_error": "On 20 ferromagnetic metals in our tests, given their measured structures and orders, it had the measured easy direction for 16 and the anisotropy constant within a factor of two for 10, but another order can reverse its sign. r²SCAN has no unique form for spins that can tilt. On 60 random magnets with small cells, in the DFT code but with smearing, older PAW data and coarser k-meshes, the spin–orbit part in its multicollinear form, which we trust less, differed from the projected form's by a median of 21%, and had the other sign for 6."}, "notes": ["The anisotropy field is 2K/M, the magnetic hardness is √(K/μ₀M²), and the bound on the energy product is for a coercivity as large as that field.", "With so heavy an element, second variation can be a third off a self-consistent result.", "The anisotropy is for 0 K, and includes the dipolar energy. We haven't tested the orbital moments against measurements.", "An element's sites are numbered as they come in the structure.", "The remaining notes are on the crystal's structure and ground state.", "r²SCAN can give a metal moments that are too large, or that the real one lacks, and can choose the wrong order."], "values": {"anisotropy_constant_MJ_per_m3": 3.41, "anisotropy_energy_meV_per_magnetic_atom": 0.67, "easy_axis": "[0.01 0.02 1]", "hard_axis": "[0.66 1 −0.01]", "direction_is_clear_of_the_k_point_error": true, "anisotropy_field_T": 17, "magnetic_hardness_parameter": 4.04, "bound_on_the_energy_product_kJ_per_m3": 52, "spin_magnetisation_T": 0.51, "orbital_moments_μB": {"spins along [0.01 0.02 1]": {"Ni": 0.018, "Pt1": 0.093, "Pt2": 0.083}, "spins along [1 −0.24 0.01]": {"Ni": 0.014, "Pt1": 0.105, "Pt2": 0.087}}}, "structure": {"cell": {"a": 7.074, "c": 6.581}, "sites": [["Ni", "9b", 0.0479, 0.2365, 0], ["Pt", "3a", 0, 0, 0.3213], ["Pt", "9b", 0.138, 0.7096, 0.3382]], "relaxed_in": "r²SCAN", "starting_structure": "a calculated one from the Alexandria database"}, "ground_state": {"method": "r²SCAN", "program": "dft", "energy_above_hull_meV_per_atom": 47, "magnetic_order": "ferromagnetic"}, "notes_on_the_results": {"notes": ["Spin–orbit coupling is added to the collinear state by second variation. In r²SCAN the spin moments within atomic spheres are Ni 1.03, Pt1 0.34, Pt2 0.34 μB. The magnetic atoms are taken to be those of Ni.", "The easiest direction is [0.01 0.02 1]. Spins along [1 −0.24 0.01] cost 0.67 meV per magnetic atom more, and along [0.66 1 −0.01], the hardest, 0.70. The barrier between the first two is K = 3.41 MJ/m³, to within about 0.15 from the k-points and how they are summed. The order has less symmetry than the crystal, and these directions are for one of its domains.", "In meV per magnetic atom, the energy along [1 −0.24 0.01] less that along [0.01 0.02 1] is made of +0.65 from spin–orbit coupling in second variation with smearing, +0.02 from removing the smearing and +0.00 from the dipolar fields between the atoms (without a sample's shape). Half the change in each element's spin–orbit energy is Ni −0.08, Pt +0.65. That splits what two elements cause together equally between them, and would add up to the first part if second order were exact.", "Orbital moments are means over a site's atoms, projected on orthogonalised (Löwdin) atomic orbitals, in second variation, and positive where parallel to the atom's spin.", "The dipolar part is summed over the spin density of the run without spin–orbit coupling. It leaves out each atom's field on itself, taking an atom to be all the points that lie nearest to it.", "In its projected form, r²SCAN sees the spin density only along the direction that is being tested, so a tilt of the spins away from that direction has no exchange field. Symmetry lets the spins cant when they lie along some of these directions. The projected form leaves out the energy of that canting, which can exceed the whole anisotropy, and reverse its sign.", "The finest k-mesh has 11,664 points. The directions' energies are summed on it by tetrahedra, which have no smearing but converge more slowly with the k-mesh. The density, the spin and orbital moments and the elements' shares have a Gaussian smearing of 0.1 eV. The PAW data and the cutoff, of 627 eV, are the defaults of the DFT code."]}, "run_times": {"this_property": ["r²SCAN single point (7 atoms, 432 k-points, spin-polarised): 48 s on 16 vCPUs (Intel Xeon).", "NumPy and SciPy, dipolar sum over the spin density: 2 s on 16 vCPUs (Intel Xeon).", "r²SCAN single point with force-theorem magnetic anisotropy, continued from the converged state, 2 runs (7 atoms, 432 k-points, spin-polarised): 5.8 min (3,456-point k-mesh for the non-self-consistent bands) and 20 min (11,664-point k-mesh for the non-self-consistent bands) on 16 vCPUs (Intel Xeon).", "Together these used 7.1 vCPU-hours."]}}